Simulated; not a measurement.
{"formula": "TbCrO3", "space_group": "Pnma", "property": "relaxed structure and formation energy", "method": {"name": "r²SCAN+U (U = 1 eV on Cr)", "program": "our DFT code", "known_error": "On oxides and halides with a U in our tests, it missed measured formation enthalpies by 0.03 eV per atom and volumes by 1% on average. Its competing phases and elements may have used any of our builds. Put on one zero, their energies agreed within 0.13 meV per atom in nine of ten, but about one magnetic run in fifty ended in another state."}, "notes": ["A learned potential took the relaxation's first steps, and DFT finished it. No distortion of lower symmetry was looked for, except any that an order of spins or orbitals brings, so the crystal may be unstable against one.", "The hull is built from a list of measured and predicted phases of these elements, in the same method. Most of those were relaxed by a learned potential and then loosely by DFT, which in a few left the potential's cell as it was.", "The energies of the metals with a U, and of O₂, F₂ and Cl₂, each have a shift that is fitted to measured formation enthalpies.", "A label such as O1 counts that element's sites, in the structure's order.", "The formation energy is relative to hcp Tb (taken without spin, though weak 5d moments would lower that metal by about 20 meV per atom in r²SCAN with 4f frozen), Cr's fitted energy and O₂'s fitted energy.", "Tb is calculated as trivalent, with its 4f electrons held in the core, so their moment and levels are left out. Its PAW file is pslibrary's, regenerated with an added f projector that was set by agreement with VASP.", "Holding 4f in the core leaves false steps in formation energy from one lanthanide to the next. In our tests against measurement, and relative to La₂O₃, the sesquioxides in plain r²SCAN are bound too weakly by 0.4 eV for each Pr, 0.25 for Nd and 0.1 for Sm, and too strongly by up to 0.1 for Tb to Er and 0.2 for Tm. Gd's and Lu's, with 4f in the valence, are 0.15 and 0.2 too weak on that scale. The steps are smaller in alloys. The energy above the hull mostly cancels these steps. A frozen 4f shell overstates the lanthanides' contraction. In our r²SCAN tests against measured cells, insulators' volumes were typically 2% too large with Pr or Nd and 1 to 2% too small with Dy to Tm, against 0.5% too large with Y, La or Lu. Tb's filled 4f level can really lie above the anions' bands, and narrow the gap greatly. Tb₂O₃'s measured optical gap is 3.8 eV (quoted by Gillen et al., arXiv:1208.0503), while in our test HSE06 gave 5.1 with Tb's 4f shell frozen.", "In our tests on oxides, the gap in r²SCAN with a U missed measured ones by 0.5 eV on average, and was about as often too wide as too narrow.", "r²SCAN+U can choose the wrong magnetic order, or give one to a crystal that really has none."], "values": {"formation_energy_eV_per_atom": -3.244, "energy_above_hull_meV_per_atom": 0, "band_gap_eV": 2.98, "gap_is_direct": false, "least_direct_gap_eV": 3.04, "density_g_per_cm3": 7.81, "volume_Å3_per_atom": 11.01, "magnetic_order_without_4f_moments": "antiferromagnetic", "kind_of_order_is_decided_in_this_method": true, "net_moment_without_4f_moments_μB_per_formula_unit": 0.0, "dimensions_of_bonding": 3, "is_polar": false, "nearest_neighbours_Å": {"Cr–O": 1.98, "Tb–O": 2.25}, "neighbours": {"Tb": "8 O at 2.25 to 2.66 Å [1 more O at 3.13 Å]", "Cr": "6 O (2 at 1.98, 2 at 1.99 and 2 at 2.00 Å) [CrO₆ octahedron]", "O1": "2 Cr at 1.98 Å (146° apart) and 2 Tb at 2.25 and 2.31 Å", "O2": "2 Cr at 1.99 and 2.00 Å (147° apart) and 3 Tb (1 at 2.29, 1 at 2.49 and 1 at 2.66 Å)"}, "shortest_distances_of_other_pairs_Å": {"Tb–Cr": 3.06, "Tb–Tb": 3.69, "Cr–Cr": 3.78}, "lowest_mixture_of_other_formulas": [{"formula": "Cr2O3", "space_group": "R-3c", "share_of_atoms": 0.5, "formation_energy_eV_per_atom": -2.375, "structure_is_from": "the Materials Project"}, {"formula": "Tb2O3", "space_group": "Ia-3", "share_of_atoms": 0.5, "formation_energy_eV_per_atom": -3.96, "structure_is_from": "the Materials Project"}], "energy_above_that_mixture_meV_per_atom": -77}, "measured": ["The measured optical gap is 3.27 eV, from a Tauc plot for a direct gap, at an unstated temperature, by diffuse reflectance, on a powder, taken here to be of the form with space group Pnma (Shi et al., Physical Review B, 2022). The calculation holds the 4f electrons of Tb in the core, and so leaves out their levels, which may set a measured gap.", "The measured magnetic order of its Cr atoms is antiferromagnetic (quoted by Dubey et al., arXiv:2406.19784, 2024).", "A real order can be non-collinear, or repeat over a longer distance than any of the few arrangements that are calculated.", "Measured: band gap 3.27 eV (powder, UV-Vis diffuse reflectance)."], "structure": {"cell": {"a": 5.535, "b": 7.563, "c": 5.259}, "sites": [["Tb", "4c", 0.0659, 0.25, 0.4825], ["Cr", "4a", 0, 0, 0], ["O", "4c", 0.4669, 0.25, 0.6031], ["O", "8d", 0.1996, 0.553, 0.6953]], "relaxed_in": "r²SCAN+U (U = 1 eV on Cr)", "before_relaxation": {"source": "a calculated one from the Materials Project", "space_group": "Pnma", "cell": {"a": 5.544, "b": 7.565, "c": 5.256}, "sites": [["Tb", "4c", 0.067, 0.25, 0.4817], ["Cr", "4a", 0, 0, 0], ["O", "4c", 0.4658, 0.25, 0.6057], ["O", "8d", 0.1986, 0.5543, 0.6942]]}}, "notes_on_the_results": {"notes": ["Through its 8 O, Tb shares faces with 2 Cr, edges with 4 Tb and 4 Cr, and corners with 6 Tb and 2 Cr. Through its 6 O, Cr shares faces with 2 Tb, edges with 4 Tb, and corners with 2 Tb and 6 Cr (Cr–O–Cr 146 to 147°).", "Learned potentials relaxed some other structures of this formula and put them higher, and DFT didn't calculate them. The nearest is in space group R-3c, and is estimated to lie about 60 meV per atom higher.", "The relaxed crystal is itself among the listed phases, one from the Materials Project, and the Materials Project or the COD lists a sample in its space group.", "Occupations of the d shells' natural orbitals, out of 1 for each spin, with U = 1 eV on Cr: Cr, majority 0.98 × 3, 0.30 × 2 and minority 0.24 × 2, 0.11, 0.10, 0.09.", "The band gap is indirect, from the zone-boundary point k = (0.5, 0, 0.5) to Γ. The least direct gap lies at the zone-boundary point k = (0.5, 0, 0.5). Here k is in the reciprocal axes of the conventional cell."]}, "run_times": {"relaxation_and_ground_state": ["The learned potential PET-OMat, first guess at the structure, which DFT may not use (20 atoms): 13 s on 4 vCPUs (AMD EPYC).", "Our DFT code, r²SCAN+U single point, 10 runs (20 atoms): from 15 s (54 k-points, light settings) to 24 s (54 k-points, spin-polarised) on 4 vCPUs (AMD EPYC), summing to 3.0 min.", "Our DFT code, r²SCAN+U single point, 15 runs (spin-polarised): from 12 s (40 atoms, 3×3×3 k-mesh, light settings) to 26 s (40 atoms, 24 k-points, light settings) on 16 vCPUs (AMD EPYC), summing to 4.5 min.", "Our DFT code, r²SCAN+U relaxation, 2 runs (20 atoms, 54 k-points, spin-polarised, 5 steps): 17 to 25 s each on 16 vCPUs.", "Our DFT code, r²SCAN+U single point with band energies, 2 runs (20 atoms, 200 k-points, spin-polarised): 16 s (bands at 51 k-points) and 23 s (bands at 101 k-points) on 16 vCPUs (AMD EPYC).", "Together these used 1.8 vCPU-hours."]}}